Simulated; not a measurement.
{"formula": "La3PtAg", "space_group": "C2/m", "property": "plasma frequency and Fermi velocity", "method": {"name": "r²SCAN", "program": "The DFT code and BoltzTraP2 26.3.1", "known_error": "In our tests on 28 metals, its plasma frequencies missed the measured ones by 13% in the median and were mostly too high, most of all in the magnets Fe and FeSn, at 1.7 and 2.6 times the measured."}, "notes": ["BoltzTraP2 interpolated the bands from 4163 irreducible k-points. The sums over the Fermi surface are at 300 K, without spin–orbit coupling. The plasma frequency is Drude's, unscreened. All electrons are taken to have one mean free path λ, which isn't calculated. Correlations that make electrons heavier are left out.", "These are the figures of the magnetic order that is given, and can change much with that order."], "caution": "The crystal's structure or ground state is in some doubt; see the notes after the results.", "values": {"plasma_frequency_eV": 2.44, "rms_fermi_velocity_1e5_m_per_s": 2.94, "resistivity_times_mean_free_path_1e-16_ohm_m2": 26.5, "lowest_plasma_frequency_eV": 1.93, "highest_plasma_frequency_eV": 2.69, "resistivity_times_mean_free_path_along_best_axis_1e-16_ohm_m2": 22.6, "resistivity_times_mean_free_path_along_worst_axis_1e-16_ohm_m2": 40.2, "spin_polarisation_of_current_percent": 5}, "structure": {"cell": {"a": 21.114, "b": 4.113, "c": 6.919, "beta": 97.46}, "sites": [["La", "4i", 0.0081, 0, 0.2504], ["La", "4i", 0.1732, 0, 0.0901], ["La", "4i", 0.3746, 0, 0.4152], ["Pt", "4i", 0.4232, 0, 0.991], ["Ag", "4i", 0.2365, 0, 0.6323]], "relaxed_in": "r²SCAN", "starting_structure": "a calculated one from the Alexandria database"}, "ground_state": {"method": "r²SCAN", "program": "dft", "energy_above_hull_meV_per_atom": 63, "magnetic_order": "ferromagnetic", "kind_of_order_is_decided_in_this_method": false}, "notes_on_the_results": {"notes": ["The plasma frequency is 2.69 eV along b, 2.63 at 2° from c and 1.93 at 2° from the normal to the bc plane, with a root mean square of 2.44.", "The resistivity times λ is 22.6 × 10⁻¹⁶ Ω m² along b, 22.7 along c and 40.2 normal to the bc plane, with a harmonic mean of 26.5.", "The mean plasma frequency is 1.77 eV for the majority spin and 1.68 eV for the minority spin, which add in squares. In these sums the two spins have 0.42 and 0.36 states per eV and atom, with root-mean-square velocities of 2.90 and 2.98 × 10⁵ m/s. With one relaxation time, the current's spin polarisation is 5%, in favour of the majority spin.", "The remaining notes are on the crystal's structure and ground state.", "The magnetic order is undecided, since the lowest states are too close to rank with confidence. DFT often gives a metal weak moments that the real one lacks, so this one's may not be real."]}, "run_times": {"this_property": ["r²SCAN single point with band energies, 17 runs (10 atoms, 288 k-points, spin-polarised): from 1.7 min (bands at 534 k-points) to 3.6 min (bands at 320 k-points) on 16 vCPUs (AMD EPYC), summing to 38 min.", "BoltzTraP2, band interpolation and Boltzmann transport, 4 runs (10 atoms): from 4 s (16 bands, 82 irreducible k-points) to 15 s (18 bands, 1,602 irreducible k-points) on 4 vCPUs (Intel Xeon), summing to 28 s.", "BoltzTraP2, band interpolation and Boltzmann transport (10 atoms, 18 bands, 4,163 irreducible k-points): 41 s on 32 vCPUs (AMD EPYC).", "Together these used 11 vCPU-hours."]}}